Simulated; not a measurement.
{"formula": "Ca3O2(AsO4)", "space_group": "Cmc2_1", "property": "electric field gradients and quadrupole couplings", "method": {"name": "r²SCAN", "program": "dft", "known_error": "In our tests on 74 crystals, none a known magnet or with a U, 83 quadrupole couplings lay typically 10% from the measured ones, but small ones can be far off, and in four salts with nearly degenerate d orbitals Fe's Mössbauer splittings were mostly 1.6 to 3 times too large."}, "notes": ["The gradients are for atoms at rest. Vzz is the tensor's principal value of largest size. A coupling is the size of eQVzz/h, for the isotope's tabulated quadrupole moment Q (Stone, IAEA, INDC(NDS)-0833, 2021). A site's number counts its element's sites in the structure's order.", "The remaining notes are on the crystal's structure and ground state.", "Where the moments lie on non-metals, the gap in r²SCAN can be far narrower than a hybrid functional's.", "r²SCAN can choose the wrong magnetic order, or give one to a crystal that really has none."], "caution": "The crystal's structure or ground state is in some doubt; see the notes after the results.", "structure": {"cell": {"a": 9.327, "b": 11.741, "c": 5.156}, "sites": [["Ca", "4a", 0, 0.1008, 0], ["Ca", "8b", 0.195, 0.3931, 0.0358], ["As", "4a", 0, 0.3054, 0.5805], ["O", "4a", 0, 0.2943, 0.2533], ["O", "4a", 0, 0.4415, 0.692], ["O", "8b", 0.1449, 0.2423, 0.7167], ["O", "8b", 0.1625, 0.0104, 0.2698]], "relaxed_in": "r²SCAN", "starting_structure": "a calculated one from the Alexandria database"}, "values": {"sites": {"Ca1": {"Vzz_1e21_V_per_m2": 1.43, "asymmetry": 0.11, "isotope": "43Ca", "quadrupole_coupling_size_MHz": 1.41, "highest_NQR_line_MHz": 0.303}, "Ca2": {"Vzz_1e21_V_per_m2": -4.57, "asymmetry": 0.54, "isotope": "43Ca", "quadrupole_coupling_size_MHz": 4.51, "highest_NQR_line_MHz": 0.937}, "As": {"Vzz_1e21_V_per_m2": -0.85, "asymmetry": 0.4, "isotope": "75As", "quadrupole_coupling_size_MHz": 6.36, "highest_NQR_line_MHz": 3.26}, "O1": {"Vzz_1e21_V_per_m2": 12.6, "asymmetry": 0.01, "isotope": "17O", "quadrupole_coupling_size_MHz": 7.79, "highest_NQR_line_MHz": 2.34}, "O2": {"Vzz_1e21_V_per_m2": 12.0, "asymmetry": 0.01, "isotope": "17O", "quadrupole_coupling_size_MHz": 7.46, "highest_NQR_line_MHz": 2.24}, "O3": {"Vzz_1e21_V_per_m2": 12.0, "asymmetry": 0.04, "isotope": "17O", "quadrupole_coupling_size_MHz": 7.42, "highest_NQR_line_MHz": 2.23}, "O4": {"Vzz_1e21_V_per_m2": 14.1, "asymmetry": 0.06, "isotope": "17O", "quadrupole_coupling_size_MHz": 8.73, "highest_NQR_line_MHz": 2.62}}}, "ground_state": {"method": "r²SCAN", "program": "dft", "energy_above_hull_meV_per_atom": 72, "magnetic_order": "antiferromagnetic"}, "notes_on_the_results": {"notes": ["By Löwdin's projections, As's p orbital along the axis of Vzz holds 0.68 electrons, and the two across it 0.68 each on average. These counts move charge from anions to cations, so they compare only between sites with like neighbours, and to about 0.03 electron. In our tests an imbalance of under 0.2 electron followed the gradient poorly.", "The gradients are those of the magnetic state, whose order, uneven filling of the orbitals or slight distortion can give a site a gradient or an asymmetry that the structure's symmetry forbids. Where it makes a site's atoms differ, the largest is given. Vzz runs from −0.85 to −0.56 at As, from +1.30 to +1.43 at Ca1, from −4.57 to −3.13 at Ca2 and from +13.5 to +14.1 at O4. An NQR line leaves out the hyperfine field of that order, which would split it.", "The remaining notes are on the crystal's structure and ground state.", "In its magnetic order, a distortion strains the crystal by up to 0.4% and shifts atoms by up to 0.06 Å, which is averaged out in the structure that is given."]}, "run_times": {"this_property": ["r²SCAN single point with electric field gradients (40 atoms, 72 k-points, spin-polarised): 75 s on 16 vCPUs (AMD EPYC).", "r²SCAN single point (40 atoms, 72 k-points, spin-polarised): 72 s on 16 vCPUs (AMD EPYC).", "Together these used 39 vCPU-minutes."]}}